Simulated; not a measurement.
{"formula": "InGa7O12", "space_group": "P-1", "property": "point defect", "of": {"defect": "O vacancy", "site": ["O", "2i", 0.0561, 0.2724, 0.0384]}, "method": {"name": "r²SCAN supercell at one k-point, searched from several starting structures in PBEsol, corrected for its size, and set against HSE06's band edges", "program": "VASP 6.6.1, with our DFT code for the band edges and the permittivity, and pydefect 0.10.1 for the correction", "known_error": "Seven anion vacancies' levels were 0.6 eV from measured ones on average; formation energies were 0.5 eV off for Schottky and Frenkel pairs, nearly all in halides, and a like calculation of neutral oxygen vacancies was 0.8 eV off."}, "notes": ["The remaining notes are on the crystal's structure and ground state.", "The gap in r²SCAN is typically 20 to 30% too narrow, by our tests."], "caution": "Some of these results are doubtful; see the notes after them.", "values": {"host_band_gap_eV": 3.94, "stable_charges": [2, 0], "further_charges_may_be_stable": true, "transition_levels": [{"charges": "+2/0", "above_valence_band_eV": 2.52, "below_conduction_band_eV": 1.41}], "formation_energy_with_fermi_level_at_valence_band_top_eV": {"+2": -3.78, "+1": -1.01, "0": 1.26}, "formation_energy_with_fermi_level_in_mid_gap_eV": 0.15, "growth_for_these_energies": {"favours_the_defect": "most", "chemical_potentials_from_elements_at_0_K_eV": {"O": -3.09}, "in_equilibrium_with": ["the phases into which the crystal would decompose, in its place", "elemental In", "solid Ga₂O₃ from the Materials Project"]}, "opposite_growth": {"chemical_potentials_from_elements_at_0_K_eV": {"O": -1.1}, "in_equilibrium_with": ["the phases into which the crystal would decompose, in its place", "O₂ gas at 1000 K and 1 bar"], "adds_to_formation_energy_eV": 1.99}, "capture_of_a_carrier": {"charge_before": 0, "captures": "hole", "zero_phonon_line_eV": 2.27, "relaxation_energy_eV": 1.08, "mean_phonon_energy_meV": 44, "huang_rhys_factor": 24.4, "classical_barrier_to_nonradiative_capture_eV": 0.33, "emission_peak_if_radiative_eV": 1.19, "emission_width_at_300_K_eV": 0.62}}, "structure": {"cell": {"a": 7.648, "b": 7.747, "c": 8.508, "alpha": 72.23, "beta": 75.52, "gamma": 67.08}, "sites": [["In", "2i", 0.0227, 0.2895, 0.2882], ["Ga", "2i", 0.0923, 0.0959, 0.7071], ["Ga", "2i", 0.1645, 0.6662, 0.0469], ["Ga", "2i", 0.2274, 0.4593, 0.4589], ["Ga", "2i", 0.2801, 0.0402, 0.0355], ["Ga", "2i", 0.3498, 0.8414, 0.4509], ["Ga", "2i", 0.4175, 0.4071, 0.7948], ["Ga", "2i", 0.4774, 0.2107, 0.2099], ["O", "2i", 0.0352, 0.3173, 0.536], ["O", "2i", 0.0561, 0.2724, 0.0384], ["O", "2i", 0.1259, 0.8711, 0.1334], ["O", "2i", 0.1369, 0.8988, 0.6093], ["O", "2i", 0.2163, 0.4606, 0.6877], ["O", "2i", 0.2259, 0.4456, 0.2201], ["O", "2i", 0.3023, 0.0197, 0.8104], ["O", "2i", 0.3021, 0.0537, 0.2687], ["O", "2i", 0.3708, 0.6182, 0.8786], ["O", "2i", 0.3724, 0.6361, 0.3702], ["O", "2i", 0.4452, 0.2248, 0.4411], ["O", "2i", 0.4649, 0.1912, 0.973]], "relaxed_in": "r²SCAN", "starting_structure": "an ordered model of a disordered alloy, made by putting other elements into a structure from the Materials Project or the Crystallography Open Database and relaxing it with the learned potential PET-OMat"}, "ground_state": {"method": "r²SCAN", "program": "our DFT code", "energy_above_hull_meV_per_atom": 7, "magnetic_order": "none"}, "notes_on_the_results": {"notes": ["Charges from +2 to 0 were calculated, in a supercell of 120 atoms whose images lie 9.9 Å apart. There, at one mean-value k-point, away from Γ, VASP relaxed ten defect structures with PBEsol, and then, with r²SCAN, the best at each charge that the defect held. A relaxation stops, often at its first step in the second functional, once it is predicted to gain under 4 meV more in the first or 8 meV in the second, and that gain is counted. One that runs out of steps may have up to 50 meV left. The size correction (after Kumagai and Oba) uses a static permittivity of 9.9 to 12.3 by axis. Of three sites it is on the one that is lowest at a charge of +2, by 0.01 and 0.50 eV in PBEsol. Its other charges were started only there, and on another site its levels may differ. Of the twelve sites that O has, only three were calculated.", "Aligned by the mean electrostatic potential, HSE06's valence-band top lies 0.85 eV below r²SCAN's, and its conduction-band bottom 0.31 eV above r²SCAN's, whose gap is 2.78 eV with the supercell's settings. Unless it is said below, a deep level stays put while those edges move, so its depth changes by that edge's shift.", "The level (+2/0) takes more than one electron at once (negative U), and there the charge +1 lies 0.25 eV higher.", "At a charge of +2, one Ga atom nearby moves 1.1 Å away from the site, and then has 3 O at 1.83 Å. At a charge of 0, its 2 nearest Ga (at first 1.84 to 1.94 Å away) move by up to 0.2 Å outwards and 0.2 Å inwards, and its nearest In (at first 2.11 Å away) moves about 0.3 Å inwards.", "These energies put the crystal 7 meV per atom above its competing phases of other formulas, which is within the functional's error, so it is taken as level with them, which narrows the chemical potentials' range or fixes them.", "At a charge of 0 the defect can capture a hole from the valence-band top, which frees 2.27 eV. The atoms then move, by 4.0 amu^½ Å in mass-weighted distance, and give 1.08 eV to phonons, so the emission peaks at 1.19 eV. Of that relaxation, 0.29 eV is the correction for the cell's size, mostly for the ions' polarisation beyond it. The motion and its forces are only those within the cell. By the forces that set off that motion, the phonons' mean energy is 44 meV, and so the Huang–Rhys factor is 24. That makes the band 0.51 eV wide at half its height in the cold, and 0.62 eV at 300 K. The two states' parabolas cross 0.33 eV up, which is the classical barrier to capture without light. Any error in HSE06's gap passes into these energies. This capture is at the level (+1/0), 2.27 eV above the valence-band top and 1.66 eV below the conduction-band bottom. That isn't among the levels above, since the state at a charge of +1 misses being stable by 0.25 eV where it comes nearest. In that state, with one unpaired electron, its 2 nearest Ga (at first 1.84 to 1.94 Å away) move by up to 0.3 Å outwards, and its nearest In (at first 2.11 Å away) moves by under 0.05 Å on average. Stiff modes rule the phonons' mean energy, so the Huang–Rhys factor is a lower bound. The hole is taken from its band's edge, though by this method it first traps itself in this crystal, by 0.78 eV, which would lower the zero-phonon line by as much. In our tests in GaN, this method's emission peaks were 0.15 to 0.9 eV too low.", "No run was made at a negative charge, since the search stops where PBEsol shows no level of the defect's own for more electrons, so such a state isn't ruled out.", "O₂ is taken as no richer than at 1000 K and 1 bar, and all else is at 0 K. With the Fermi level less than 1.89 eV above the valence-band top its energy is below zero, so it would form until it had pushed the Fermi level back.", "Only the nearest neighbours are listed, so longer bonds may be left out. HSE06 often makes so wide a gap too narrow, by a few tenths of an eV or, in the widest, by over 2 eV, so levels may lie further from one edge or both than is given, and one just inside the true gap may be missed. The edges' error also passes into the formation energies of charged states, and of those with a shallow or localised carrier."]}, "run_times": {"this_property": ["Our DFT code, r²SCAN single point (40 atoms, 3×3×3 k-mesh): 18 s on 4 vCPUs (Intel Xeon 6975P-C).", "Our DFT code, HSE06 single point (40 atoms, 3×3×3 k-mesh): 2.3 min on 32 vCPUs (AMD EPYC).", "Our DFT code, r²SCAN single point with band energies (40 atoms, 48 k-points, bands at 4 k-points): 41 s on 4 vCPUs (Intel Xeon 6975P-C).", "Our DFT code, r²SCAN DFPT Γ-point phonons, permittivity and Born charges with their ground state (40 atoms, 48 k-points, further k-points of its own for the field's response): 7.9 min on 16 vCPUs (AMD EPYC).", "pydefect, finite-size charge corrections, 10 runs: 3 s each on 4 vCPUs, summing to 30 s.", "Its runs, timed or not, include those on the perfect crystal, and any on an element, but not those behind its hull of competing phases."]}}